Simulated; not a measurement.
{"formula": "YAuSb", "space_group": "P3m1", "property": "Mössbauer parameters", "of": {"nucleus": "121Sb"}, "method": {"name": "r²SCAN+rVV10", "program": "dft", "known_error": "In our tests its isomer shifts missed 16 measured ones by 0.5 mm/s on average, and its quadrupole couplings missed 83 measured ones of various elements, three of them Sb's, by 10% in the median."}, "notes": ["The parameters are for atoms at rest. Velocities are for the γ ray of 37.13 keV. The coupling is eQVzz, for the ground level's tabulated quadrupole moment Q of −543 mb (Stone, IAEA, INDC(NDS)-0833, 2021).", "The isomer shift is against InSb, from the density at the nucleus by a straight line that is fitted to the measured shifts of 16 sites. In our tests that line put InSb itself at +0.47 mm/s, and not at zero. How well it ranks similar crystals hasn't been tested.", "Spin–orbit coupling is left out, which can move the gradients at and beside Au and Sb. In our tests it moved some heavy elements' by next to nothing, and Bi's in Bi₂Se₃ by over half."], "caution": "The crystal's structure or ground state is in some doubt; see the notes after the results.", "structure": {"cell": {"a": 4.471, "c": 4.225}, "sites": [["Y", "1a", 0, 0, 0], ["Au", "1b", "1/3", "2/3", 0.3566], ["Sb", "1c", "2/3", "1/3", 0.5526]], "relaxed_in": "r²SCAN+rVV10", "starting_structure": "a calculated one from the Alexandria database"}, "values": {"sites": {"Sb": {"isomer_shift_mm_per_s": 1.39, "quadrupole_coupling_mm_per_s": 1.8, "Vzz_1e21_V_per_m2": -4.12, "asymmetry": 0, "Vzz_axis": "along c"}}}, "ground_state": {"method": "r²SCAN+rVV10", "program": "dft", "energy_above_hull_meV_per_atom": 101, "magnetic_order": "none"}, "notes_on_the_results": {"notes": ["By Löwdin's projections, Sb's valence shell holds 1.59 s and 3.90 p electrons, of which the p orbital along the axis of Vzz holds 1.30 electrons, and the two across it 1.30 each on average. These counts move charge from anions to cations, so they compare only between sites with like neighbours, and to about 0.03 electron. In our tests an imbalance of under 0.2 electron followed the gradient poorly. In a few test crystals an s electron was worth about −19 mm/s of shift, and a p electron +1.", "The remaining notes are on the crystal's structure and ground state.", "Another structure of this formula, one built by analogy in space group P6_3/mmc, lies 84 meV per atom below the crystal."]}, "run_times": {"this_property": ["r²SCAN+rVV10 single point with electric field gradients, 2 runs (3 atoms): 11 s (6,156 k-points) and 37 s (16,875 k-points) on 16 vCPUs (Intel Xeon).", "r²SCAN+rVV10 single point (3 atoms, 3,600 k-points): 60 s on 4 vCPUs (Intel Xeon).", "Together these used 17 vCPU-minutes."]}}